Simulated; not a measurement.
{"formula": "ZnCrP2O7", "space_group": "P-1", "property": "lattice thermal conductivity", "of": {"temperature_K": 300}, "method": {"name": "the phonons' Boltzmann equation with three-phonon, four-phonon and isotope scattering but none by spins, and wave-like tunnelling between branches, on forces from r²SCAN+U", "program": "The DFT code, phono3py 4.13 and FourPhonon 1.3, with our own scripts for the force constants", "known_error": "In our test of r²SCAN near 300 K on 44 crystals that are bonded in three dimensions, it lay typically 13% above single crystals' measured values and 50% above polycrystals', and one in ten was off by a factor of 2. None of those was a metal or a magnet, or held hydrogen."}, "notes": ["The crystal is taken as perfectly ordered, and any mixing of its elements on one kind of site, as in a solid solution, would usually lower the conductivity, and greatly if their masses differ widely.", "The conductivity is a mean over directions, for the perfect lattice as it is at 0 K, whether or not that survives to this temperature.", "The force constants were fitted to the forces in 142 randomly displaced supercells, with Born charges found by perturbation theory with PBEsol+U, on the crystal as relaxed in that, with a U of 2.8 eV on Cr.", "The forces are those of the ferromagnetic state that was calculated, at 0 K. Heat that the spins carry is left out, and so is their scattering of phonons. That scattering would lower the lattice's part, above all where the spins are disordered. In our test at 300 K, MnF₂, MnO and MnTe, and NiO and Fe₂O₃ with a U, came out at 0.7 to 1.4 times their measured conductivities, but Cr₂O₃ at 3.4 times.", "The strongest bonds set the cubic forces' share, which says little of a loosely held atom.", "The carriers' medians are weighted by the heat that each mode carries, and that of the free path needn't be the product of the other two. These medians follow whichever modes still carry the heat, so more scattering can raise them.", "The carriers' speed along a direction is only its part that way, and the figures that name no direction are of the mean.", "Branches are counted from the lowest at each wavevector.", "The phonons' mesh has 315 wavevectors, and a listed mode's share of the heat is that of all its equivalent wavevectors together. The modes nearest Γ also stand for the longer waves that the mesh misses, so their shares, and those of the lowest frequencies, depend on the mesh. The four-phonon rates are sampled at random, so the lifetime and share of a mode that is scattered mostly that way can be far off.", "Tunnelling between branches is in the conductivity, and is left out of the shares of the heat and of the medians.", "An element's sites are numbered in the order in which the structure lists them.", "The heat capacity and the diffusivity too are the vibrations' alone.", "Wavevectors q are in the reciprocal axes of the conventional cell.", "The remaining notes are on the crystal's structure and ground state.", "In our tests on oxides, the gap in r²SCAN with a U missed measured ones by 0.5 eV on average, and was about as often too wide as too narrow.", "r²SCAN+U can choose the wrong magnetic order, or give one to a crystal that really has none."], "caution": "The crystal's structure or ground state is in some doubt; see the notes after the results.", "structure": {"cell": {"a": 5.427, "b": 6.427, "c": 7.469, "alpha": 80.75, "beta": 87.35, "gamma": 71.97}, "sites": [["Zn", "2i", 0.1729, 0.3446, 0.3558], ["Cr", "2i", 0.2185, 0.8413, 0.824], ["P", "2i", 0.2787, 0.8002, 0.3826], ["P", "2i", 0.3146, 0.3144, 0.9078], ["O", "2i", 0.1068, 0.6512, 0.4296], ["O", "2i", 0.1177, 0.0426, 0.3236], ["O", "2i", 0.1429, 0.5457, 0.8278], ["O", "2i", 0.1967, 0.136, 0.8911], ["O", "2i", 0.4044, 0.3086, 0.1004], ["O", "2i", 0.4197, 0.7226, 0.2022], ["O", "2i", 0.4706, 0.7779, 0.5294]], "relaxed_in": "r²SCAN+U (U = 1 eV on Cr)", "starting_structure": "a calculated one from the Materials Project"}, "values": {"conductivity_W_per_m_K": 2.8, "conductivity_by_axis_W_per_m_K": {"a": 2.8, "b": 3.5, "c": 2.2}, "principal_conductivities_W_per_m_K": [1.7, 3.3, 3.5], "isotopically_pure_conductivity_W_per_m_K": 2.8, "conductivity_in_100_nm_grains_W_per_m_K": 2.4, "conductivity_by_axis_within_one_100_nm_grain_W_per_m_K": {"a": 2.3, "b": 3.0, "c": 1.9}, "frequency_below_which_heat_is_carried_in_100_nm_grains_cm-1": {"50%": 88, "90%": 298}, "percent_of_heat_by_the_lowest_three_branches_in_100_nm_grains": 51, "lattice_thermal_diffusivity_mm2_per_s": 1.1, "isochoric_heat_capacity_MJ_per_m3_K": 2.47, "heat_carriers": {"median_free_path_nm": 11, "median_speed_km_per_s": 3.2, "median_lifetime_ps": 3.0, "percent_of_heat_capacity_that_carries_half_the_heat": 0.82}, "heat_carriers_along_the_best_direction": {"median_speed_km_per_s": 2.6, "median_lifetime_ps": 2.8, "percent_of_heat_capacity_that_carries_half_the_heat": 0.63}, "heat_carriers_along_the_worst_direction": {"median_speed_km_per_s": 1.7, "median_lifetime_ps": 2.5, "percent_of_heat_capacity_that_carries_half_the_heat": 0.7}, "frequency_below_which_heat_is_carried_cm-1": {"50%": 71, "90%": 257}, "percent_of_heat_by_frequency_cm-1": {"0 to 50": 26, "50 to 100": 38, "100 to 150": 11, "150 to 200": 9, "200 to 250": 6, "250 to 300": 3, "300 to 350": 2, "350 to 400": 1, "over 400": 5}, "percent_of_heat_by_branch": {"1": 20, "2": 24, "3": 15, "4": 4, "5": 1, "6": 2, "7 to 66": 33}, "modes_that_carry_the_most_heat": [{"branch": 1, "at": "q = (1/9, 0, 0)", "equivalent_wavevectors": 2, "frequency_cm-1": 27, "speed_km_per_s": 4.0, "lifetime_ps": 34, "percent_of_heat": 3.8}, {"branch": 2, "at": "q = (0, 1/7, 0)", "equivalent_wavevectors": 2, "frequency_cm-1": 34, "speed_km_per_s": 4.5, "lifetime_ps": 19, "percent_of_heat": 3.1}, {"branch": 3, "at": "q = (1/9, 0, 0)", "equivalent_wavevectors": 2, "frequency_cm-1": 52, "speed_km_per_s": 7.5, "lifetime_ps": 7.5, "percent_of_heat": 3.0}, {"branch": 3, "at": "q = (0, 1/7, 0)", "equivalent_wavevectors": 2, "frequency_cm-1": 64, "speed_km_per_s": 7.5, "lifetime_ps": 6.6, "percent_of_heat": 2.9}, {"branch": 1, "at": "q = (0, 1/7, 0)", "equivalent_wavevectors": 2, "frequency_cm-1": 25, "speed_km_per_s": 3.1, "lifetime_ps": 33, "percent_of_heat": 2.6}, {"branch": 1, "at": "q = (0, 0, 1/5)", "equivalent_wavevectors": 2, "frequency_cm-1": 27, "speed_km_per_s": 3.2, "lifetime_ps": 24, "percent_of_heat": 2.5}, {"branch": 2, "at": "q = (1/9, 0, 1/5)", "equivalent_wavevectors": 2, "frequency_cm-1": 43, "speed_km_per_s": 3.8, "lifetime_ps": 21, "percent_of_heat": 2.2}, {"branch": 3, "at": "q = (1/9, 1/7, 0)", "equivalent_wavevectors": 2, "frequency_cm-1": 66, "speed_km_per_s": 7.0, "lifetime_ps": 5.8, "percent_of_heat": 2.2}], "heat_capacity_weighted_anharmonic_linewidth_percent_of_frequency": 2.6, "cubic_forces_at_classical_thermal_displacements_percent_of_harmonic": 13, "four_phonon_percent_of_heat_carrying_phonons_scattering": 18, "tunnelling_percent_of_conductivity": 19}, "ground_state": {"method": "r²SCAN+U", "program": "dft", "energy_above_hull_meV_per_atom": 28, "magnetic_order": "ferromagnetic", "kind_of_order_is_decided_in_this_method": false}, "notes_on_the_results": {"notes": ["The direction of the lowest principal value lies 35° from the normal to a and b.", "The conductivity would be 22% higher without four-phonon scattering, and unchanged in the relaxation-time approximation.", "Our own correction for the longest sound waves, which phono3py's mesh samples poorly, gives 13% of the conductivity.", "The grains' walls are taken to scatter every phonon. The conductivity in grains includes 0.53 W/(m K) of tunnelling, which was calculated again with the walls' scattering added to the modes' widths. The values by axis within one grain include tunnelling.", "Tunnelling isn't calculated again for the mean values without four-phonon scattering and with one isotope of each element, but is held at 0.52 W/(m K).", "By the fitted force constants, the lowest optical mode at Γ is 86 cm⁻¹, with 50% of its kinetic energy on O (20% on O6 and 15% on O7), 29% on Cr and 12% on Zn; and the lowest mode of the waves that double the cell, at q = (0, 0, 1/2), is 62 cm⁻¹, moving the atoms mostly along b, with 37% of its kinetic energy on O, 33% on Zn, 18% on P (14% on P1) and 12% on Cr. A mode can be low because its atoms are heavy, so these shares needn't show which atom is held most loosely.", "A separate calculation of its harmonic spectrum, by frozen waves, found no imaginary mode at its own wavevectors.", "The remaining notes are on the crystal's structure and ground state.", "The magnetic order is undecided, since the lowest states are too close to rank with confidence.", "The gap depends on the order: in r²SCAN+U and on the same k-points, another state, with opposed spins and no net moment, has a gap that is 0.20 eV wider."]}, "run_times": {"this_property": ["Drawing of randomly displaced supercells: 5 s on 4 vCPUs (AMD EPYC).", "r²SCAN+U single point, 117 runs (spin-polarised): from 32 s (88 atoms, 4 k-points) to 11 min (110 atoms, 6 k-points) on 4 vCPUs, summing to 3.8 h.", "r²SCAN+U single point, 7 runs (spin-polarised): from 4 s (110 atoms, 4 k-points) to 4 s (88 atoms, 6 k-points) on one H100 GPU, summing to 28 s.", "r²SCAN+U single point, 22 runs (spin-polarised): from 16 s (88 atoms, 4 k-points) to 94 s (110 atoms, 6 k-points) on 16 vCPUs, summing to 12 min.", "PBEsol+U single point (22 atoms, 48 k-points, spin-polarised): 6 s on 16 vCPUs (AMD EPYC).", "PBEsol+U single point, 4 runs (22 atoms, spin-polarised): from 13 s (24 k-points, light settings) to 40 s (168 k-points) on 4 vCPUs, summing to 90 s.", "PBEsol+U search for the lowest filling of the orbitals, 2 runs (22 atoms, 12 k-points, spin-polarised, light settings): 14 to 26 s each on 4 vCPUs (Intel Xeon).", "PBEsol+U relaxation (22 atoms, 48 k-points, spin-polarised, 6 steps): 1.7 min on 4 vCPUs (Intel Xeon Platinum 8488C).", "PBEsol+U single point with band energies, 2 runs (22 atoms, 168 k-points, spin-polarised): 61 s (bands at 156 k-points) and 96 s (bands at 16 k-points) on 4 vCPUs.", "PBEsol+U DFPT permittivity and Born charges with their ground state (22 atoms, 75 k-points, 144-point k-mesh for the field's response in a reduced basis, spin-polarised): 2.7 min on 16 vCPUs (AMD EPYC 9R45).", "phono3py and FourPhonon, phonon Boltzmann transport with three-phonon scattering and randomly sampled four-phonon processes, after a fit of force constants to given forces (22 atoms, 315 three-phonon q-points): 18 min on 16 vCPUs (AMD EPYC).", "Together these used 24 vCPU-hours and 28 s of an H100."]}}